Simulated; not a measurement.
{"formula": "Bi5Se5S2", "space_group": "C2/m", "property": "electric field gradients and quadrupole couplings", "method": {"name": "r²SCAN+rVV10", "program": "dft", "known_error": "In our tests on 74 crystals, 83 quadrupole couplings of various elements lay typically 10% from the measured ones, and within 25% four times in five, though small ones can be far off."}, "notes": ["The gradients are for atoms at rest. Vzz is the tensor's principal value of largest size. A coupling is the size of eQVzz/h, for the isotope's tabulated quadrupole moment Q (Stone, IAEA, INDC(NDS)-0833, 2021, and for Bi arXiv:2503.19488). A site's number counts its element's sites in the structure's order. The gradients are calculated with harder PAW data than usual, which can change the gradients at elements other than Bi by about a tenth.", "Spin–orbit coupling is left out, which can move the gradients at and beside Bi. In our tests it moved some heavy elements' by next to nothing, and Bi's in Bi₂Se₃ by over half."], "caution": "Some of these results are doubtful; see the notes after them.", "values": {"sites": {"Bi1": {"Vzz_1e21_V_per_m2": 22.0, "asymmetry": 0.55, "Vzz_axis": "towards a neighbouring S", "isotope": "209Bi", "quadrupole_coupling_size_MHz": 224, "highest_NQR_line_MHz": 36.4}, "Bi2": {"Vzz_1e21_V_per_m2": -10.7, "asymmetry": 0.32, "Vzz_axis": "at 90° to its shortest bond (to Se)", "isotope": "209Bi", "quadrupole_coupling_size_MHz": 109, "highest_NQR_line_MHz": 18.0}, "Bi3": {"Vzz_1e21_V_per_m2": -20.8, "asymmetry": 0.98, "isotope": "209Bi", "quadrupole_coupling_size_MHz": 212, "highest_NQR_line_MHz": 32.4}, "Se1": {"Vzz_1e21_V_per_m2": -24.5, "asymmetry": 0.17}, "Se2": {"Vzz_1e21_V_per_m2": -5.02, "asymmetry": 0.19}, "Se3": {"Vzz_1e21_V_per_m2": 4.15, "asymmetry": 0.31}, "S": {"Vzz_1e21_V_per_m2": 4.24, "asymmetry": 0.89, "isotope": "33S", "quadrupole_coupling_size_MHz": 7.12, "highest_NQR_line_MHz": 4.01}}}, "structure": {"cell": {"a": 13.542, "b": 4.266, "c": 12.147, "beta": 106.92}, "sites": [["Bi", "2a", 0, 0, 0], ["Bi", "4i", 0.12, 0, 0.4311], ["Bi", "4i", 0.3255, 0, 0.1794], ["Se", "2d", 0, 0.5, 0.5], ["Se", "4i", 0.2697, 0, 0.65], ["Se", "4i", 0.3407, 0, 0.9518], ["S", "4i", 0.0425, 0, 0.7879]], "relaxed_in": "r²SCAN+rVV10", "starting_structure": "a calculated one from the Alexandria database"}, "ground_state": {"method": "r²SCAN+rVV10", "program": "dft", "energy_above_hull_meV_per_atom": 62, "magnetic_order": "none"}, "notes_on_the_results": {"notes": ["At Bi1, a coarser mesh of k-points changes the gradient by 10%.", "At Bi2, a coarser mesh of k-points changes the gradient by 10%.", "At Bi3, a coarser mesh of k-points changes the gradient by 6%.", "By Löwdin's projections, Bi1's p orbital along the axis of Vzz holds 0.72 electrons, and the two across it 0.82 each on average; Bi2's p orbital along the axis of Vzz holds 0.80 electrons, and the two across it 0.76 each on average; Bi3's p orbital along the axis of Vzz holds 0.83 electrons, and the two across it 0.75 each on average. These counts move charge from anions to cations, so they compare only between sites with like neighbours, and to about 0.03 electron. In our tests an imbalance of under 0.2 electron followed the gradient poorly.", "At Se1, Se2, Se3 and S, a coarser mesh of k-points may change the gradient by up to a quarter, or by 0.04 × 10²¹ V/m² where it is small.", "Where the asymmetry is near 1, Vzz's sign and axis say little."]}, "run_times": {"this_property": ["r²SCAN+rVV10 single point with electric field gradients, 2 runs (12 atoms, 800 eV cutoff): 46 s (288 k-points) and 80 s (675 k-points) on 16 vCPUs (AMD EPYC).", "r²SCAN+rVV10 single point (12 atoms, 288 k-points): 26 s on 16 vCPUs (AMD EPYC).", "Together these used 41 vCPU-minutes."]}}